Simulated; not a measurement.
{"formula": "Y3P2", "space_group": "Pnma", "property": "relaxed structure and formation energy", "method": {"name": "r²SCAN", "program": "dft", "known_error": "On compounds other than oxides and halides in our tests, it missed measured formation enthalpies by 0.06 eV per atom and volumes by 1.6% on average. Its competing phases and elements may have used any of our builds. Put on one zero, their energies agreed within 0.13 meV per atom in nine of ten, but about one magnetic run in fifty ended in another state."}, "notes": ["A learned potential took the relaxation's first steps, and DFT finished it. No distortion of lower symmetry was looked for, except any that an order of spins or orbitals brings, so the crystal may be unstable against one.", "The hull is built from a list of measured and predicted phases of these elements, in the same method. Most of those were relaxed by a learned potential and then loosely by DFT, which in a few left the potential's cell as it was.", "In our tests the cohesive energies of 22 transition metals missed by 0.4 eV per atom on average, and a compound carries its elements' errors in proportion.", "The states at the Fermi level are averaged over about 0.1 eV.", "A label such as Y1 counts that element's sites, in the structure's order.", "The formation energy is relative to hcp Y (ferromagnetic in r²SCAN, unlike the real metal; the moments lower that metal by about 40 meV per Y atom) and black P (measured enthalpies usually start from red P or else from white P, which lies higher).", "Our list of phases has no other structure of this formula, so none was compared."], "caution": "Some of these results are doubtful; see the notes after them.", "structure": {"cell": {"a": 10.926, "b": 3.963, "c": 10.853}, "sites": [["Y", "4c", 0.047, 0.25, 0.1326], ["Y", "4c", 0.2218, 0.25, 0.8044], ["Y", "4c", 0.3768, 0.25, 0.0621], ["P", "4c", 0.3134, 0.25, 0.4983], ["P", "4c", 0.4893, 0.25, 0.8195]], "relaxed_in": "r²SCAN", "before_relaxation": {"source": "a guess, made by putting other elements into another crystal's structure, and relaxing or resizing it with learned potentials", "space_group": "Pnma", "cell": {"a": 10.935, "b": 3.988, "c": 10.864}, "sites": [["Y", "4c", 0.0499, 0.25, 0.1353], ["Y", "4c", 0.2233, 0.25, 0.8006], ["Y", "4c", 0.3744, 0.25, 0.0603], ["P", "4c", 0.3159, 0.25, 0.498], ["P", "4c", 0.4904, 0.25, 0.8203]]}}, "values": {"formation_energy_eV_per_atom": -1.432, "energy_above_hull_meV_per_atom": 72, "cohesive_energy_eV_per_atom": 5.26, "band_gap_eV": 0.0, "states_at_fermi_level_per_eV_per_atom": 0.52, "unenhanced_sommerfeld_coefficient_mJ_per_K2_per_mol_of_atoms": 1.22, "density_g_per_cm3": 4.65, "volume_Å3_per_atom": 23.5, "magnetic_order": "antiferromagnetic", "kind_of_order_is_decided_in_this_method": true, "net_moment_μB_per_formula_unit": 0.0, "dimensions_of_bonding": 3, "is_polar": false, "nearest_neighbours_Å": {"Y–P": 2.78}, "neighbours": {"Y1": "5 P (2 at 2.86, 2 at 2.89 and 1 at 2.92 Å) and 8 Y at 3.61 to 3.80 Å", "Y2": "5 P (4 at 2.87 to 2.93 and 1 at 3.47 Å) and 7 Y at 3.27 to 3.71 Å", "Y3": "5 P (2 at 2.78, 1 at 2.91 and 2 at 2.95 Å) and 6 Y at 3.27 to 3.68 Å", "P1": "8 Y (7 at 2.89 to 2.95 and 1 at 3.47 Å)", "P2": "7 Y at 2.78 to 2.93 Å"}, "lowest_mixture_of_other_formulas": [{"formula": "Y6P5", "space_group": "C2/m", "share_of_atoms": 0.88, "formation_energy_eV_per_atom": -1.709, "structure_is_from": "Alexandria"}, {"formula": "Y", "share_of_atoms": 0.12}], "energy_above_that_mixture_meV_per_atom": 72}, "notes_on_the_results": {"notes": ["Through its 5 P, Y1 shares edges with 11 Y, and corners with 11 Y (Y–P–Y 126 to 154°). Through its 5 P, Y2 shares a face with 1 Y, edges with 7 Y, and corners with 16 Y (Y–P–Y 86 to 154°). Through its 5 P, Y3 shares a face with 1 Y, edges with 8 Y, and corners with 13 Y (Y–P–Y 122 to 153°).", "The relaxed crystal is itself among the listed phases, one built by analogy.", "Only some starts reach its moments, and DFT often gives such a metal moments that the real one lacks, so this one's may not be real."]}, "run_times": {"relaxation_and_ground_state": ["The learned potential PET-MAD, first guess at the structure, which DFT may not use (20 atoms): 13 s on 4 vCPUs (Intel Xeon).", "r²SCAN single point, 2 runs (20 atoms): 19 s (84 k-points, light settings) and 42 s (24 k-points, spin-polarised) on 4 vCPUs (AMD EPYC).", "r²SCAN single point, 12 runs: from 14 s (20 atoms, 84 k-points, spin-polarised, light settings) to 4.1 min (40 atoms, 54 k-points, spin-polarised, light settings) on 16 vCPUs, summing to 11 min.", "r²SCAN relaxation, 3 runs (20 atoms, 90 k-points): from 36 s (6 steps) to 67 s (spin-polarised, 5 steps) on 16 vCPUs, summing to 2.4 min.", "r²SCAN single point with band energies (20 atoms, 216 k-points, bands at 172 k-points, spin-polarised): 75 s on 16 vCPUs (AMD EPYC).", "Together these used 3.9 vCPU-hours."]}}